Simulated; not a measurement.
{"formula": "HfZr2Ni4Bi4", "space_group": "I-42m", "property": "band gap under pressure", "method": {"name": "r²SCAN, from cells of slightly less and more volume with the shape and atoms relaxed, at 0 K", "program": "dft", "known_error": "In our tests of r²SCAN on nine mostly stiff crystals without moments, the gap's dE/d ln V was on average 1.0 eV from the measured one and its dE/dP 7 meV per GPa, though a soft crystal's error per GPa can be many times that."}, "notes": ["The slopes leave out spin–orbit coupling, which can change them.", "The remaining notes are on the crystal's structure and ground state.", "Without spin–orbit coupling, the gap in r²SCAN of a compound of Pb, Bi or Po can be far wider than the real one, as it is in PbTe and Bi₂Te₃."], "caution": "Some of these results are doubtful; see the notes after them.", "values": {"gap_slope_with_pressure_meV_per_GPa": 16.4, "gap_slope_with_log_volume_eV": -1.73, "least_direct_gap_slope_with_log_volume_eV": null, "hydrostatic_bulk_modulus_GPa": 105}, "structure": {"cell": {"a": 6.195, "c": 12.219}, "sites": [["Hf", "2a", 0, 0, 0], ["Zr", "4d", 0, 0.5, 0.25], ["Ni", "8i", 0.2337, 0.2337, 0.1295], ["Bi", "4c", 0, 0.5, 0], ["Bi", "4e", 0, 0, 0.268]], "relaxed_in": "r²SCAN", "starting_structure": "a calculated one from the Open Quantum Materials Database"}, "ground_state": {"method": "r²SCAN", "program": "dft", "energy_above_hull_meV_per_atom": 0, "band_gap_eV": 0.5, "band_gap_with_spin_orbit_eV": 0.48, "magnetic_order": "none"}, "notes_on_the_results": {"notes": ["With 2% less and more volume (steps of 0.02 in ln V), and the shape and atoms relaxed, the pressure changes by +2.20 and −2.01 GPa, which is a bulk modulus of 105 GPa. Each 1% of volume changes a by 0.33% and c by 0.34%.", "The r²SCAN gap changes by +34 meV when squeezed and by −35 meV when stretched, so dE/d ln V is −1.73 eV and dE/dP is 16.4 meV per GPa.", "The least direct gap changes by +4 meV when squeezed and by −14 meV when stretched. Those make no single slope. The squeezed side alone gives a dE/d ln V of −0.21 eV and the stretched side −0.71, and neither counts as a result."]}, "run_times": {"this_property": ["r²SCAN relaxation in a fixed cell, 5 runs (11 atoms, 200 k-points): from 9 s (1 step) to 20 s (4 steps) on 16 vCPUs (AMD EPYC), summing to 67 s.", "r²SCAN single point with band energies, 3 runs (11 atoms, 5×5×5 k-mesh, bands at 33 k-points): 21 to 33 s each on 4 vCPUs (AMD EPYC), summing to 78 s.", "Together these used 23 vCPU-minutes."]}}